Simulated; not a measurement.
{"formula": "Na2MnGeSe4", "space_group": "I-4", "property": "effective masses", "method": {"name": "r²SCAN+rVV10 without spin–orbit coupling or phonons, as the bare bands' conductivity masses, averaged over each edge's carriers at 300 K", "program": "The DFT code and BoltzTraP2 26.3.1", "known_error": "We have no test on magnets or on bands as narrow as its holes', whose masses depend strongly on the functional, and whose real carriers often hop as small polarons."}, "notes": ["A carrier's mass is the harmonic mean over directions.", "The distance to the next band is the least at one k-point, among the states within 0.1 eV of the edge.", "The moments are held in their order, which a real crystal may have lost at 300 K. Another order, even of nearly the same energy, can halve or double a heavy mass.", "The remaining notes are on the crystal's structure and ground state.", "Without a U, the gap in r²SCAN+rVV10 of a compound with moments on an open d shell can be several times too narrow.", "r²SCAN+rVV10 can choose the wrong magnetic order, or give one to a crystal that really has none."], "structure": {"cell": {"a": 6.834, "c": 8.992}, "sites": [["Na", "2a", 0, 0, 0], ["Na", "2c", 0, 0.5, 0.25], ["Mn", "2b", 0, 0, 0.5], ["Ge", "2d", 0, 0.5, 0.75], ["Se", "8g", 0.1916, 0.2743, 0.6147]], "relaxed_in": "r²SCAN+rVV10", "starting_structure": "a calculated one from the Alexandria database"}, "values": {"electron_mass_mₑ": 1.5, "electron_masses_by_direction_mₑ": {"in the ab plane": 1.3, "along c": 1.8}, "electron_density_of_states_mass_mₑ": 1.6, "effective_density_of_conduction_states_at_300_K_per_cm3": 5.2e+19, "distance_to_the_next_conduction_band_of_its_spin_eV": 0.35, "hole_mass_mₑ": 3.9, "hole_masses_by_direction_mₑ": {"in the ab plane": 4.8, "along c": 2.8}, "hole_density_of_states_mass_mₑ": 4.7, "effective_density_of_valence_states_at_300_K_per_cm3": 2.6e+20, "distance_to_the_next_valence_band_of_its_spin_eV": 0.46}, "ground_state": {"method": "r²SCAN+rVV10", "program": "dft", "energy_above_hull_meV_per_atom": 28, "magnetic_order": "antiferromagnetic"}, "notes_on_the_results": {"notes": ["The magnetic cell is twice as large as the crystal's primitive cell. That folds the bands, so the next band can be the same one, brought from another wavevector."]}, "run_times": {"this_property": ["r²SCAN+rVV10 single point with band energies, 6 runs (16 atoms, 96 k-points, spin-polarised): from 9 s (bands at 1 k-point) to 95 s (bands at 180 k-points) on 16 vCPUs, summing to 5.7 min.", "BoltzTraP2, band interpolation and Boltzmann transport (16 atoms, 6 bands, 236 irreducible k-points): 2 s on 4 vCPUs (AMD EPYC).", "Together these used 91 vCPU-minutes."]}}